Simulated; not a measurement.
{"material": "amorphous Sc₂O₃ on InGaSb₂", "family": "amorphous insulators on silicon, germanium and other cubic channels", "design": {"channel": "InGaSb2", "host": "Sc", "guest": null, "share": 0.1, "nitrogen": 0}, "what": "one periodic stack of amorphous Sc₂O₃ and InGaSb₂(001), with two interfaces", "formula": "Ga24In24Sc70O117Sb40", "method": "A stack is periodic, with two abrupt interfaces on InGaSb₂(001), and has no native oxide, interlayer, hydrogen or fixed charge. Both of the channel's faces end in Ga and In. The insulator has just enough extra anions to take the electrons of the faces' cut bonds. The channel is an unstrained, ordered cell of eight atoms, and not a random alloy. The insulator was melted and quenched between the faces by the learned potential PET-MAD, with every mass set to 25 u, under restraints that keep the channel whole, its back bonds free of anions, the anions apart and the film unpolarised. Then r²SCAN relaxed it for up to about eight steps at one k-point, with the channel's inner planes held, and lined up the two sides by the potentials at their atoms. The insulator's edges are medians over 6 cells of the glass alone, which PET-MAD quenched and r²SCAN relaxed. They are from PBE0 with 1/ε∞ of exact exchange, in one snapshot of PET-MAD's zero-point and 300 K vibrations. The channel's edges are HSE06's at r²SCAN's lattice, with the valence edge raised as spin–orbit coupling raises r²SCAN's. The code is our DFT code, but for the channel's lattice and spin–orbit shift and the glass's ε∞, which are VASP's.", "check_against_measurements": {"summary": "This method failed its check, against internal photoemission from one group on 12 channels and photoemission from seven groups on silicon. Between channels, a change in the insulator's conduction edge over the channel's valence edge was 0.68 eV off (root mean square), where 0.5 was allowed and predicting no change gives 0.70. A change of insulator was 0.69 eV off for electrons, against 0.64, and 0.87 for holes, against 0.92. Without silica, both were about twice as far off as predicting no change. Against internal photoemission, the conduction edges of insulators other than silica lay 0.5 eV too low on silicon, on average, and 0.5 eV too high on germanium. Barriers for holes were 0.7 eV too high on average, and Al₂O₃'s and HfO₂'s on silicon 0.9 to 2.3 eV too high. Nine of the alloy channels weren't compared, SiGe among them. The channel's gap, which the barrier for electrons subtracts, is unchecked, as are the density, the permittivity and the bonds.", "properties": {}}, "caveats": ["The potential feels no long-range field, and it sets where the ions near the interface end up, and so the interface's dipole. Melting eight pairs again in r²SCAN moved their mean barriers by up to 0.7 eV, and the standard errors leave that out.", "A stack has a gap if r²SCAN gives it over 0.3 eV at its one k-point. The others are averaged in, and the mean is unsound if they are the majority.", "By our own rule, a cell is partly crystallised if its cations' strongest Bragg peak is over half a perfect crystal's. Glassy ones have 0.15 to 0.4 of it, and some lie between.", "The hybrid's gaps of these glasses can miss those of real films by about 2 eV either way. Silica's is 9.9 eV against a measured 8.9 (Afanas'ev and Stesmans, 2000)."], "caution": "Some of these results are doubtful; see the notes after them.", "this_stack": {"electron_barrier_ev": 2.523, "hole_barrier_ev": 3.133, "r2scan_gap_at_one_k_point_ev": 1.066}, "mean_of_all_stacks": {"electron_barrier_ev": 2.863, "hole_barrier_ev": 2.794, "percent_with_a_gap": 90.0}, "partly_crystallised": false, "strongest_bragg_peak_of_the_cations": 0.209, "mean_atom_of_the_channel_faces": {"bonds_to_insulator_anions": 2.188, "bonds_to_insulator_cations": 0.188, "bonds_along_the_face": 0.0, "share_with_under_four_bonds": 0.062}, "largest_force_left_ev_angstrom": 0.018, "quench_ps": 13.8, "structure_from_learned_potential": {"lattice_angstrom": [[12.697, 0.0, 0.0], [0.0, 12.697, 0.0], [0.0, 0.0, 33.997]], "sites_fractional": [["Ga", 0.0261, 0.0204, 0.476], ["In", 0.2093, 0.225, 0.4619], ["Ga", 0.991, 0.5008, 0.4661], ["In", 0.253, 0.7448, 0.4668], ["Ga", 0.4562, 0.966, 0.4697], ["In", 0.8169, 0.2777, 0.4833], ["Ga", 0.5252, 0.519, 0.4642], ["In", 0.7359, 0.7424, 0.473], ["Sb", 0.1025, 0.3736, 0.4171], ["Sb", 0.3808, 0.1251, 0.4243], ["Sb", 0.112, 0.8753, 0.4245], ["Sb", 0.3862, 0.6231, 0.4189], ["Sb", 0.6284, 0.3614, 0.4281], ["Sb", 0.8888, 0.1264, 0.4262], ["Sb", 0.6093, 0.8751, 0.4233], ["Sb", 0.8842, 0.6374, 0.4206], ["Ga", 0.9943, 0.2448, 0.3723], ["In", 0.2484, 0.9977, 0.3759], ["Ga", 0.0008, 0.754, 0.3741], ["In", 0.2481, 0.497, 0.374], ["Ga", 0.5036, 0.253, 0.3769], ["In", 0.748, 0.0011, 0.3766], ["Ga", 0.5007, 0.7517, 0.3731], ["In", 0.749, 0.4986, 0.3773], ["Sb", 0.1164, 0.125, 0.3268], ["Sb", 0.3836, 0.375, 0.3268], ["Sb", 0.1164, 0.625, 0.3268], ["Sb", 0.3836, 0.875, 0.3268], ["Sb", 0.6164, 0.125, 0.3268], ["Sb", 0.8836, 0.375, 0.3268], ["Sb", 0.6164, 0.625, 0.3268], ["Sb", 0.8836, 0.875, 0.3268], ["Ga", 0.0, 0.0, 0.2801], ["In", 0.25, 0.25, 0.2801], ["Ga", 0.0, 0.5, 0.2801], ["In", 0.25, 0.75, 0.2801], ["Ga", 0.5, 0.0, 0.2801], ["In", 0.75, 0.25, 0.2801], ["Ga", 0.5, 0.5, 0.2801], ["In", 0.75, 0.75, 0.2801], ["Sb", 0.1164, 0.375, 0.2334], ["Sb", 0.3836, 0.125, 0.2334], ["Sb", 0.1164, 0.875, 0.2334], ["Sb", 0.3836, 0.625, 0.2334], ["Sb", 0.6164, 0.375, 0.2334], ["Sb", 0.8836, 0.125, 0.2334], ["Sb", 0.6164, 0.875, 0.2334], ["Sb", 0.8836, 0.625, 0.2334], ["Ga", 0.0, 0.25, 0.1867], ["In", 0.25, 0.0, 0.1867], ["Ga", 0.0, 0.75, 0.1867], ["In", 0.25, 0.5, 0.1867], ["Ga", 0.5, 0.25, 0.1867], ["In", 0.75, 0.0, 0.1867], ["Ga", 0.5, 0.75, 0.1867], ["In", 0.75, 0.5, 0.1867], ["Sb", 0.1164, 0.125, 0.1401], ["Sb", 0.3836, 0.375, 0.1401], ["Sb", 0.1164, 0.625, 0.1401], ["Sb", 0.3836, 0.875, 0.1401], ["Sb", 0.6164, 0.125, 0.1401], ["Sb", 0.8836, 0.375, 0.1401], ["Sb", 0.6164, 0.625, 0.1401], ["Sb", 0.8836, 0.875, 0.1401], ["Ga", 0.0024, 0.9946, 0.0922], ["In", 0.2478, 0.2529, 0.09], ["Ga", 0.007, 0.4911, 0.0929], ["In", 0.2486, 0.7525, 0.0914], ["Ga", 0.505, 0.9986, 0.0901], ["In", 0.7524, 0.2483, 0.0916], ["Ga", 0.4991, 0.5039, 0.0928], ["In", 0.7436, 0.7592, 0.0897], ["Sb", 0.1204, 0.3808, 0.0404], ["Sb", 0.3852, 0.1232, 0.0446], ["Sb", 0.1227, 0.8793, 0.0419], ["Sb", 0.385, 0.6287, 0.0441], ["Sb", 0.6111, 0.377, 0.0443], ["Sb", 0.8901, 0.1213, 0.0457], ["Sb", 0.6133, 0.8808, 0.0342], ["Sb", 0.8998, 0.6309, 0.0491], ["Ga", 0.0388, 0.2142, 0.9999], ["In", 0.2574, 0.0069, 0.9916], ["Ga", 0.043, 0.7185, 0.9992], ["In", 0.2584, 0.5115, 0.9917], ["Ga", 0.4575, 0.281, 0.0005], ["In", 0.7576, 0.0168, 0.9904], ["Ga", 0.4549, 0.7732, 0.9914], ["In", 0.7561, 0.5119, 0.0081], ["Sc", 0.6515, 0.5782, 0.6188], ["O", 0.4619, 0.538, 0.514], ["Sc", 0.7406, 0.301, 0.8347], ["Sc", 0.5662, 0.365, 0.7586], ["Sc", 0.6885, 0.1265, 0.6468], ["Sc", 0.2764, 0.1063, 0.7866], ["Sc", 0.5758, 0.953, 0.8593], ["O", 0.7813, 0.8299, 0.7704], ["O", 0.1122, 0.4282, 0.7149], ["Sc", 0.9965, 0.4745, 0.6072], ["O", 0.0256, 0.7651, 0.7618], ["O", 0.5408, 0.6689, 0.6448], ["O", 0.2219, 0.2988, 0.5177], ["O", 0.7079, 0.0761, 0.5364], ["Sc", 0.836, 0.661, 0.6686], ["O", 0.9112, 0.807, 0.676], ["O", 0.5424, 0.1138, 0.8796], ["O", 0.5226, 0.4635, 0.6233], ["O", 0.4282, 0.9299, 0.8823], ["O", 0.5014, 0.2992, 0.5498], ["Sc", 0.4063, 0.6177, 0.9042], ["O", 0.4069, 0.2436, 0.6284], ["Sc", 0.4359, 0.0802, 0.6323], ["Sc", 0.7655, 0.8644, 0.6316], ["Sc", 0.8611, 0.0616, 0.5525], ["O", 0.7381, 0.9747, 0.8569], ["O", 0.2954, 0.0333, 0.6592], ["O", 0.4615, 0.7339, 0.9385], ["Sc", 0.8814, 0.7059, 0.7668], ["O", 0.0824, 0.8211, 0.8865], ["O", 0.8167, 0.6606, 0.5193], ["Sc", 0.4794, 0.4524, 0.8413], ["Sc", 0.0807, 0.9194, 0.7538], ["O", 0.2523, 0.7293, 0.5274], ["Sc", 0.0917, 0.2022, 0.5508], ["Sc", 0.7899, 0.3644, 0.667], ["O", 0.228, 0.0654, 0.8431], ["O", 0.6283, 0.8175, 0.8316], ["O", 0.6249, 0.8853, 0.6057], ["Sc", 0.1593, 0.7123, 0.5735], ["O", 0.3467, 0.3957, 0.8644], ["O", 0.9146, 0.3463, 0.6311], ["Sc", 0.9928, 0.5332, 0.7156], ["Sc", 0.886, 0.3681, 0.7659], ["Sc", 0.6337, 0.2164, 0.5644], ["O", 0.1337, 0.6538, 0.8204], ["Sc", 0.4029, 0.6119, 0.7752], ["Sc", 0.9367, 0.0593, 0.6374], ["O", 0.5062, 0.2784, 0.9475], ["O", 0.9906, 0.2188, 0.9484], ["O", 0.4843, 0.6322, 0.7222], ["O", 0.8237, 0.1526, 0.6041], ["Sc", 0.7154, 0.179, 0.7491], ["O", 0.0042, 0.152, 0.6832], ["O", 0.7425, 0.5143, 0.6581], ["O", 0.1205, 0.1184, 0.4971], ["O", 0.0962, 0.5221, 0.5015], ["Sc", 0.1198, 0.6874, 0.9165], ["O", 0.1303, 0.8961, 0.8073], ["O", 0.643, 0.8113, 0.5215], ["Sc", 0.1634, 0.0887, 0.6833], ["Sc", 0.6293, 0.8881, 0.7792], ["O", 0.9808, 0.7449, 0.9497], ["O", 0.4749, 0.9852, 0.5238], ["O", 0.9637, 0.519, 0.7757], ["O", 0.258, 0.5376, 0.775], ["O", 0.1455, 0.4113, 0.8289], ["O", 0.6877, 0.0158, 0.7418], ["O", 0.2447, 0.2595, 0.7853], ["O", 0.0308, 0.29, 0.7719], ["Sc", 0.6104, 0.9557, 0.5503], ["O", 0.0118, 0.5924, 0.8893], ["Sc", 0.3378, 0.8522, 0.9195], ["O", 0.774, 0.7048, 0.613], ["Sc", 0.2611, 0.3263, 0.6355], ["Sc", 0.7888, 0.8227, 0.8444], ["O", 0.8683, 0.5179, 0.5729], ["O", 0.5412, 0.5173, 0.8908], ["O", 0.1998, 0.8858, 0.5748], ["O", 0.6678, 0.2858, 0.6203], ["O", 0.1937, 0.2409, 0.6772], ["O", 0.7662, 0.5495, 0.9499], ["O", 0.0229, 0.09, 0.5859], ["Sc", 0.5385, 0.1676, 0.8197], ["O", 0.8516, 0.6154, 0.7222], ["O", 0.1305, 0.5588, 0.587], ["O", 0.323, 0.4124, 0.5735], ["O", 0.7041, 0.8015, 0.6857], ["O", 0.9405, 0.984, 0.7389], ["O", 0.1794, 0.865, 0.7101], ["Sc", 0.5343, 0.3198, 0.6493], ["Sc", 0.163, 0.4439, 0.543], ["O", 0.6288, 0.5545, 0.5612], ["O", 0.4524, 0.7539, 0.5633], ["O", 0.0029, 0.0991, 0.8113], ["Sc", 0.6911, 0.4825, 0.9034], ["O", 0.1546, 0.1373, 0.9823], ["Sc", 0.3584, 0.0775, 0.8801], ["O", 0.9174, 0.2017, 0.5304], ["O", 0.364, 0.0203, 0.7468], ["O", 0.0854, 0.9466, 0.6434], ["O", 0.5449, 0.0064, 0.8048], ["O", 0.218, 0.2214, 0.5899], ["O", 0.8587, 0.195, 0.7682], ["Sc", 0.0409, 0.7794, 0.8309], ["O", 0.3255, 0.5092, 0.9338], ["O", 0.7434, 0.3301, 0.5401], ["Sc", 0.1725, 0.6794, 0.7609], ["O", 0.8045, 0.5465, 0.8724], ["Sc", 0.9937, 0.1374, 0.7494], ["O", 0.5748, 0.3277, 0.8255], ["O", 0.4099, 0.8276, 0.6711], ["Sc", 0.4587, 0.534, 0.6758], ["Sc", 0.8716, 0.2956, 0.5756], ["O", 0.722, 0.3517, 0.7681], ["Sc", 0.8732, 0.6395, 0.9163], ["O", 0.3924, 0.9339, 0.6004], ["Sc", 0.0713, 0.7888, 0.6739], ["Sc", 0.2335, 0.5407, 0.8357], ["Sc", 0.1615, 0.3843, 0.7693], ["O", 0.5392, 0.0924, 0.6765], ["O", 0.8699, 0.436, 0.4875], ["Sc", 0.3437, 0.8697, 0.725], ["Sc", 0.94, 0.5352, 0.8375], ["O", 0.3471, 0.8762, 0.4825], ["O", 0.4902, 0.4821, 0.7831], ["O", 0.9302, 0.9107, 0.8447], ["O", 0.6994, 0.3287, 0.8927], ["Sc", 0.1762, 0.5645, 0.6544], ["O", 0.2726, 0.7119, 0.9012], ["O", 0.8871, 0.3763, 0.8278], ["Sc", 0.4882, 0.8109, 0.6162], ["O", 0.7921, 0.006, 0.664], ["O", 0.976, 0.5838, 0.6527], ["O", 0.3133, 0.4947, 0.661], ["O", 0.0263, 0.0382, 0.9031], ["Sc", 0.3383, 0.2656, 0.5567], ["Sc", 0.8077, 0.9184, 0.7167], ["O", 0.0355, 0.3549, 0.5633], ["O", 0.3146, 0.7454, 0.7601], ["Sc", 0.2532, 0.8994, 0.6323], ["O", 0.122, 0.4106, 0.6383], ["O", 0.6408, 0.6019, 0.482], ["O", 0.0131, 0.7647, 0.5712], ["O", 0.3877, 0.5962, 0.8386], ["O", 0.1196, 0.6428, 0.7049], ["O", 0.1865, 0.7337, 0.6345], ["O", 0.2601, 0.0076, 0.9262], ["Sc", 0.2491, 0.2769, 0.8474], ["Sc", 0.0402, 0.9259, 0.5755], ["Sc", 0.8369, 0.0667, 0.8268], ["O", 0.7328, 0.139, 0.948], ["Sc", 0.5596, 0.6737, 0.5297], ["O", 0.5744, 0.1007, 0.5985], ["Sc", 0.9985, 0.2534, 0.8335], ["O", 0.3509, 0.8703, 0.9789], ["Sc", 0.7671, 0.5084, 0.5254], ["Sc", 0.3463, 0.8657, 0.5429], ["O", 0.3841, 0.1712, 0.8291], ["Sc", 0.9469, 0.8815, 0.9128], ["O", 0.146, 0.0717, 0.7434], ["Sc", 0.8814, 0.6798, 0.5698], ["O", 0.5483, 0.1985, 0.7569], ["O", 0.8706, 0.9795, 0.9488], ["Sc", 0.3685, 0.3509, 0.9258], ["O", 0.7233, 0.2305, 0.6913], ["Sc", 0.4802, 0.4519, 0.5629], ["Sc", 0.0828, 0.0027, 0.8482], ["O", 0.8794, 0.9378, 0.5962], ["O", 0.1072, 0.2324, 0.8722], ["O", 0.9081, 0.3882, 0.7068], ["O", 0.8967, 0.6934, 0.8247], ["Sc", 0.6214, 0.2074, 0.9175], ["O", 0.8245, 0.7785, 0.8989], ["O", 0.8665, 0.1833, 0.8646], ["O", 0.9671, 0.9667, 0.5215], ["O", 0.5164, 0.8707, 0.738], ["Sc", 0.0473, 0.3168, 0.6784], ["Sc", 0.8894, 0.1264, 0.9221], ["O", 0.2942, 0.2185, 0.9057], ["Sc", 0.5505, 0.7583, 0.6974], ["O", 0.7043, 0.1596, 0.814], ["Sc", 0.1419, 0.144, 0.9221], ["Sc", 0.5165, 0.0498, 0.7338], ["O", 0.5213, 0.3984, 0.7002], ["O", 0.1448, 0.6347, 0.9746], ["O", 0.3393, 0.3544, 0.985]]}, "structure_after_r2scan": {"lattice_angstrom": [[12.697, 0.0, 0.0], [0.0, 12.697, 0.0], [0.0, 0.0, 33.997]], "sites_fractional": [["Ga", 0.0245, 0.0147, 0.4767], ["In", 0.2093, 0.2193, 0.4639], ["Ga", 0.9925, 0.4936, 0.467], ["In", 0.2546, 0.7409, 0.4671], ["Ga", 0.4552, 0.9623, 0.4701], ["In", 0.8194, 0.2718, 0.4844], ["Ga", 0.5254, 0.5163, 0.4628], ["In", 0.7371, 0.7364, 0.4718], ["Sb", 0.1038, 0.3676, 0.4181], ["Sb", 0.3817, 0.1241, 0.4255], ["Sb", 0.1114, 0.8704, 0.4254], ["Sb", 0.3864, 0.6216, 0.4183], ["Sb", 0.6286, 0.3567, 0.4287], ["Sb", 0.89, 0.1242, 0.4266], ["Sb", 0.6078, 0.8711, 0.4236], ["Sb", 0.8878, 0.6341, 0.4214], ["Ga", 0.9935, 0.2435, 0.3723], ["In", 0.248, 0.9967, 0.3769], ["Ga", 0.0001, 0.7526, 0.3737], ["In", 0.2465, 0.4946, 0.3743], ["Ga", 0.5036, 0.2525, 0.3767], ["In", 0.7466, 0.0, 0.3775], ["Ga", 0.4999, 0.7511, 0.3727], ["In", 0.7482, 0.497, 0.3783], ["Sb", 0.1164, 0.125, 0.3268], ["Sb", 0.3836, 0.375, 0.3268], ["Sb", 0.1164, 0.625, 0.3268], ["Sb", 0.3836, 0.875, 0.3268], ["Sb", 0.6164, 0.125, 0.3268], ["Sb", 0.8836, 0.375, 0.3268], ["Sb", 0.6164, 0.625, 0.3268], ["Sb", 0.8836, 0.875, 0.3268], ["Ga", 0.0, 0.0, 0.2801], ["In", 0.25, 0.25, 0.2801], ["Ga", 0.0, 0.5, 0.2801], ["In", 0.25, 0.75, 0.2801], ["Ga", 0.5, 0.0, 0.2801], ["In", 0.75, 0.25, 0.2801], ["Ga", 0.5, 0.5, 0.2801], ["In", 0.75, 0.75, 0.2801], ["Sb", 0.1164, 0.375, 0.2334], ["Sb", 0.3836, 0.125, 0.2334], ["Sb", 0.1164, 0.875, 0.2334], ["Sb", 0.3836, 0.625, 0.2334], ["Sb", 0.6164, 0.375, 0.2334], ["Sb", 0.8836, 0.125, 0.2334], ["Sb", 0.6164, 0.875, 0.2334], ["Sb", 0.8836, 0.625, 0.2334], ["Ga", 0.0, 0.25, 0.1867], ["In", 0.25, 0.0, 0.1867], ["Ga", 0.0, 0.75, 0.1867], ["In", 0.25, 0.5, 0.1867], ["Ga", 0.5, 0.25, 0.1867], ["In", 0.75, 0.0, 0.1867], ["Ga", 0.5, 0.75, 0.1867], ["In", 0.75, 0.5, 0.1867], ["Sb", 0.1164, 0.125, 0.1401], ["Sb", 0.3836, 0.375, 0.1401], ["Sb", 0.1164, 0.625, 0.1401], ["Sb", 0.3836, 0.875, 0.1401], ["Sb", 0.6164, 0.125, 0.1401], ["Sb", 0.8836, 0.375, 0.1401], ["Sb", 0.6164, 0.625, 0.1401], ["Sb", 0.8836, 0.875, 0.1401], ["Ga", 0.0018, 0.9939, 0.0925], ["In", 0.2478, 0.2532, 0.0903], ["Ga", 0.0071, 0.4905, 0.0933], ["In", 0.2491, 0.7519, 0.0912], ["Ga", 0.5052, 0.9983, 0.0904], ["In", 0.7524, 0.248, 0.0921], ["Ga", 0.4984, 0.5038, 0.0931], ["In", 0.7448, 0.7583, 0.0901], ["Sb", 0.1188, 0.3793, 0.0403], ["Sb", 0.3861, 0.1241, 0.045], ["Sb", 0.1199, 0.8773, 0.0419], ["Sb", 0.384, 0.6254, 0.0441], ["Sb", 0.6088, 0.3754, 0.0447], ["Sb", 0.889, 0.1203, 0.0465], ["Sb", 0.6139, 0.8785, 0.0352], ["Sb", 0.8988, 0.6286, 0.0494], ["Ga", 0.0374, 0.2108, 0.0009], ["In", 0.2578, 0.005, 0.9938], ["Ga", 0.0395, 0.7149, 0.9998], ["In", 0.2553, 0.5105, 0.9916], ["Ga", 0.4565, 0.2825, 0.0006], ["In", 0.756, 0.0153, 0.9921], ["Ga", 0.4571, 0.7705, 0.993], ["In", 0.7511, 0.5127, 0.0095], ["Sc", 0.6472, 0.5736, 0.6184], ["O", 0.4614, 0.5346, 0.5126], ["Sc", 0.7343, 0.2959, 0.8357], ["Sc", 0.5602, 0.3562, 0.7582], ["Sc", 0.6851, 0.1188, 0.6479], ["Sc", 0.2688, 0.0914, 0.789], ["Sc", 0.5734, 0.9476, 0.8604], ["O", 0.7769, 0.8188, 0.7711], ["O", 0.1031, 0.4212, 0.7167], ["Sc", 0.9925, 0.4679, 0.6077], ["O", 0.0224, 0.7559, 0.7639], ["O", 0.5365, 0.6637, 0.6454], ["O", 0.2203, 0.29, 0.5201], ["O", 0.7053, 0.0697, 0.5381], ["Sc", 0.8307, 0.654, 0.6684], ["O", 0.9062, 0.8003, 0.6759], ["O", 0.5386, 0.1094, 0.8803], ["O", 0.5185, 0.4602, 0.6226], ["O", 0.4272, 0.9263, 0.8848], ["O", 0.4991, 0.2954, 0.5525], ["Sc", 0.3995, 0.6159, 0.9045], ["O", 0.4006, 0.2385, 0.6287], ["Sc", 0.4325, 0.0735, 0.6336], ["Sc", 0.7613, 0.8585, 0.6321], ["Sc", 0.8597, 0.0536, 0.5535], ["O", 0.7349, 0.9699, 0.8582], ["O", 0.2885, 0.0294, 0.6586], ["O", 0.4586, 0.7282, 0.9403], ["Sc", 0.8779, 0.6936, 0.7684], ["O", 0.0769, 0.816, 0.8867], ["O", 0.8163, 0.6545, 0.5191], ["Sc", 0.472, 0.4456, 0.8415], ["Sc", 0.0774, 0.9089, 0.7536], ["O", 0.253, 0.7236, 0.5278], ["Sc", 0.089, 0.1959, 0.552], ["Sc", 0.7824, 0.358, 0.667], ["O", 0.2195, 0.0635, 0.8471], ["O", 0.6251, 0.8119, 0.8332], ["O", 0.6219, 0.8821, 0.6056], ["Sc", 0.1581, 0.7043, 0.5737], ["O", 0.3368, 0.3882, 0.8633], ["O", 0.9105, 0.3403, 0.6323], ["Sc", 0.9839, 0.5259, 0.7156], ["Sc", 0.8786, 0.3595, 0.7665], ["Sc", 0.6321, 0.2105, 0.5648], ["O", 0.1274, 0.641, 0.8228], ["Sc", 0.3943, 0.6023, 0.7758], ["Sc", 0.935, 0.0495, 0.6384], ["O", 0.5017, 0.2754, 0.9474], ["O", 0.9878, 0.2125, 0.9497], ["O", 0.4762, 0.6245, 0.7225], ["O", 0.822, 0.1442, 0.6053], ["Sc", 0.7092, 0.1701, 0.7497], ["O", 0.0035, 0.1425, 0.6841], ["O", 0.7371, 0.5088, 0.6579], ["O", 0.1184, 0.1128, 0.4978], ["O", 0.0966, 0.5152, 0.5028], ["Sc", 0.1156, 0.6829, 0.917], ["O", 0.1268, 0.8925, 0.8077], ["O", 0.6448, 0.8048, 0.5208], ["Sc", 0.1625, 0.0856, 0.6863], ["Sc", 0.6256, 0.8795, 0.7803], ["O", 0.9771, 0.7401, 0.9504], ["O", 0.4747, 0.9791, 0.5244], ["O", 0.9534, 0.519, 0.7762], ["O", 0.2505, 0.5228, 0.7762], ["O", 0.1339, 0.3972, 0.8287], ["O", 0.6831, 0.0063, 0.743], ["O", 0.2357, 0.2441, 0.787], ["O", 0.0229, 0.2824, 0.7719], ["Sc", 0.6107, 0.9447, 0.5492], ["O", 0.0067, 0.5854, 0.8909], ["Sc", 0.3379, 0.8489, 0.9227], ["O", 0.7684, 0.6992, 0.613], ["Sc", 0.2559, 0.3217, 0.639], ["Sc", 0.7863, 0.8174, 0.8453], ["O", 0.8657, 0.5146, 0.5733], ["O", 0.5315, 0.5101, 0.8914], ["O", 0.1985, 0.8775, 0.5756], ["O", 0.67, 0.2836, 0.621], ["O", 0.1902, 0.2378, 0.6814], ["O", 0.7581, 0.5471, 0.9508], ["O", 0.0198, 0.0826, 0.5869], ["Sc", 0.5332, 0.1611, 0.8204], ["O", 0.8445, 0.6105, 0.722], ["O", 0.1283, 0.551, 0.5886], ["O", 0.321, 0.411, 0.5735], ["O", 0.6984, 0.7956, 0.6859], ["O", 0.937, 0.9742, 0.74], ["O", 0.1753, 0.8621, 0.7079], ["Sc", 0.531, 0.3155, 0.647], ["Sc", 0.1618, 0.4358, 0.5445], ["O", 0.6267, 0.5501, 0.5608], ["O", 0.4548, 0.7506, 0.5632], ["O", 0.9977, 0.0959, 0.8133], ["Sc", 0.6832, 0.4795, 0.9045], ["O", 0.1537, 0.1352, 0.9837], ["Sc", 0.3566, 0.0723, 0.8826], ["O", 0.9166, 0.1945, 0.5316], ["O", 0.3571, 0.0086, 0.748], ["O", 0.0774, 0.9334, 0.6414], ["O", 0.5419, 0.9992, 0.8055], ["O", 0.2113, 0.2219, 0.5927], ["O", 0.8524, 0.1857, 0.7687], ["Sc", 0.0383, 0.7729, 0.8312], ["O", 0.3146, 0.5058, 0.9321], ["O", 0.7429, 0.3224, 0.5405], ["Sc", 0.163, 0.6612, 0.7623], ["O", 0.7992, 0.5403, 0.8737], ["Sc", 0.9896, 0.1279, 0.7518], ["O", 0.5676, 0.3212, 0.8255], ["O", 0.4057, 0.822, 0.672], ["Sc", 0.4549, 0.5265, 0.6757], ["Sc", 0.8686, 0.2862, 0.5772], ["O", 0.7156, 0.343, 0.7684], ["Sc", 0.8683, 0.634, 0.9176], ["O", 0.3898, 0.928, 0.6016], ["Sc", 0.0663, 0.7816, 0.6728], ["Sc", 0.227, 0.5239, 0.8365], ["Sc", 0.1568, 0.3705, 0.7695], ["O", 0.5341, 0.0796, 0.6782], ["O", 0.8699, 0.4306, 0.4877], ["Sc", 0.3377, 0.8582, 0.726], ["Sc", 0.9352, 0.5301, 0.8392], ["O", 0.3464, 0.8726, 0.4831], ["O", 0.4826, 0.4733, 0.7828], ["O", 0.9262, 0.9055, 0.8448], ["O", 0.692, 0.3257, 0.8931], ["Sc", 0.1711, 0.5584, 0.6549], ["O", 0.2694, 0.7131, 0.9033], ["O", 0.8809, 0.3713, 0.8279], ["Sc", 0.4868, 0.8059, 0.6166], ["O", 0.7892, 0.9985, 0.665], ["O", 0.9705, 0.5776, 0.6532], ["O", 0.3085, 0.4857, 0.6618], ["O", 0.0215, 0.0315, 0.9047], ["Sc", 0.3362, 0.2619, 0.5606], ["Sc", 0.8033, 0.9087, 0.7178], ["O", 0.0318, 0.3487, 0.5648], ["O", 0.3017, 0.7322, 0.76], ["Sc", 0.2493, 0.8925, 0.6334], ["O", 0.1161, 0.404, 0.6403], ["O", 0.6414, 0.5971, 0.4813], ["O", 0.0119, 0.7564, 0.5722], ["O", 0.3791, 0.5883, 0.8384], ["O", 0.1129, 0.6355, 0.7053], ["O", 0.1836, 0.7251, 0.635], ["O", 0.2586, 0.0026, 0.9288], ["Sc", 0.2422, 0.2634, 0.8487], ["Sc", 0.0388, 0.9173, 0.5766], ["Sc", 0.8321, 0.0633, 0.828], ["O", 0.7295, 0.1355, 0.9489], ["Sc", 0.5589, 0.6681, 0.5285], ["O", 0.5711, 0.1027, 0.6016], ["Sc", 0.9948, 0.2512, 0.8354], ["O", 0.3556, 0.8701, 0.9817], ["Sc", 0.7665, 0.5035, 0.5255], ["Sc", 0.3452, 0.8605, 0.5436], ["O", 0.3786, 0.1583, 0.8298], ["Sc", 0.9419, 0.8757, 0.9144], ["O", 0.1412, 0.0628, 0.7458], ["Sc", 0.8778, 0.6752, 0.5699], ["O", 0.5424, 0.1897, 0.7576], ["O", 0.8658, 0.9745, 0.95], ["Sc", 0.3633, 0.3475, 0.9259], ["O", 0.7183, 0.2223, 0.6922], ["Sc", 0.4763, 0.4497, 0.5621], ["Sc", 0.0755, 0.9954, 0.8496], ["O", 0.8755, 0.9295, 0.5964], ["O", 0.1008, 0.2283, 0.8752], ["O", 0.9004, 0.382, 0.7075], ["O", 0.8935, 0.6878, 0.8267], ["Sc", 0.6175, 0.203, 0.9184], ["O", 0.8213, 0.7733, 0.8996], ["O", 0.8615, 0.1801, 0.8658], ["O", 0.9661, 0.9605, 0.5221], ["O", 0.5098, 0.8598, 0.74], ["Sc", 0.0393, 0.3098, 0.6797], ["Sc", 0.8862, 0.1216, 0.9232], ["O", 0.2913, 0.2128, 0.907], ["Sc", 0.5447, 0.7508, 0.6982], ["O", 0.699, 0.1543, 0.8151], ["Sc", 0.1386, 0.1365, 0.9237], ["Sc", 0.5102, 0.0393, 0.7356], ["O", 0.5191, 0.3901, 0.699], ["O", 0.1425, 0.6339, 0.9752], ["O", 0.3385, 0.3555, 0.985]]}, "definitions": "The barrier for holes is the channel's valence edge less the insulator's, and that for electrons is the insulator's conduction edge less the channel's. By our own rule, the glass's valence edge passes over one filled level for every 20 anions, which in oxides usually puts it 0.2 to 0.7 eV under the highest, and with nitrogen can put it further. Its conduction edge passes over up to as many empty levels that are spread over fewer than ten atoms.", "notes_on_the_results": {"caveats": ["The channel has next to no gap in this calculation, and any that the real one has would lower the barrier for electrons."]}, "run_times": ["r²SCAN and HSE06 on the channel's crystal in our DFT code (8 atoms): 296 s on 16 vCPUs (Intel Xeon).", "melt, quench and vibrations of the glass with PET-MAD, 6 runs (105 atoms): 959 to 2,937 s each on 4 vCPUs (AMD EPYC, Intel Xeon).", "r²SCAN relaxation of the glass in our DFT code, 6 runs (105 atoms): 75 to 466 s each on 16 vCPUs (AMD EPYC, Intel Xeon).", "levels of the glass in our DFT code, once with HSE06 and twice with dielectric-dependent PBE0, 6 runs (105 atoms): 253 to 497 s each on 16 vCPUs (AMD EPYC).", "melt and quench of the insulator on the channel with PET-MAD, 10 runs (275 atoms): 616 to 1,248 s each on 16 vCPUs (AMD EPYC, Intel Xeon).", "r²SCAN relaxation of the stack in our DFT code, 10 runs (275 atoms): 329 to 1,040 s each on 16 vCPUs (AMD EPYC, Intel Xeon)."]}